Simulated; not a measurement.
{"formula": "Sr6NiGa", "space_group": "Amm2", "property": "electric field gradients and quadrupole couplings", "method": {"name": "r²SCAN", "program": "our DFT code", "known_error": "These runs use our DFT code's usual PAW data, as the ground state did."}, "notes": ["The gradients are for atoms at rest. Vzz is the tensor's principal value of largest size. A coupling is the size of eQVzz/h, for the isotope's tabulated quadrupole moment Q (Stone, IAEA, INDC(NDS)-0833, 2021). A site's number counts its element's sites in the structure's order.", "The remaining notes are on the crystal's structure and ground state.", "r²SCAN can give a metal moments that are too large, or that the real one lacks, and can choose the wrong order."], "caution": "Some of these results are doubtful; see the notes after them.", "structure": {"cell": {"a": 4.201, "b": 12.111, "c": 13.516}, "sites": [["Sr", "2a", 0, 0, 0], ["Sr", "2b", 0.5, 0, 0.2684], ["Sr", "4d", 0, 0.2121, 0.7993], ["Sr", "4e", 0.5, 0.159, 0.5575], ["Ni", "2a", 0, 0, 0.6908], ["Ga", "2b", 0.5, 0, 0.7716]], "relaxed_in": "r²SCAN", "starting_structure": "a calculated one from the Alexandria database"}, "values": {"sites": {"Sr1": {"Vzz_1e21_V_per_m2": -0.75, "asymmetry": 0.71, "isotope": "87Sr", "quadrupole_coupling_size_MHz": 5.54, "highest_NQR_line_MHz": 0.884}, "Sr2": {"Vzz_1e21_V_per_m2": 1.64, "asymmetry": 0.76, "isotope": "87Sr", "quadrupole_coupling_size_MHz": 12.1, "highest_NQR_line_MHz": 1.92}, "Sr3": {"Vzz_1e21_V_per_m2": 5.36, "asymmetry": 0.78, "isotope": "87Sr", "quadrupole_coupling_size_MHz": 39.5, "highest_NQR_line_MHz": 6.24}, "Sr4": {"Vzz_1e21_V_per_m2": 4.59, "asymmetry": 0.93, "isotope": "87Sr", "quadrupole_coupling_size_MHz": 33.9, "highest_NQR_line_MHz": 5.22}, "Ni": {"Vzz_1e21_V_per_m2": 3.52, "asymmetry": 0.07, "isotope": "61Ni", "quadrupole_coupling_size_MHz": 13.8, "highest_NQR_line_MHz": 6.89}, "Ga": {"Vzz_1e21_V_per_m2": -6.88, "asymmetry": 0.53, "Vzz_axis": "along a", "isotope": "69Ga", "quadrupole_coupling_size_MHz": 28.4, "highest_NQR_line_MHz": 14.9}}}, "ground_state": {"method": "r²SCAN", "program": "our DFT code", "energy_above_hull_meV_per_atom": null, "magnetic_order": "antiferromagnetic"}, "notes_on_the_results": {"notes": ["The gradient at Ni is less sure than the known error says. In our repeats of gradients over 0.3 × 10²¹ V/m² that passed our other checks, our DFT code's and VASP's sizes differed by over a quarter at 17 of 48 sites of Ni, against 4% of the sites of most other elements.", "At Sr1, Sr2, Sr3, Sr4 and Ni, a coarser mesh of k-points may change the gradient by up to a quarter, or by 0.04 × 10²¹ V/m² where it is small.", "The gradients are those of the magnetic state, whose order, uneven filling of the orbitals or slight distortion can give a site a gradient or an asymmetry that the structure's symmetry forbids. Where it makes a site's atoms differ, the largest is given. Vzz runs from +4.17 to +4.59 at Sr4. An NQR line leaves out the hyperfine field of that order, which would split it.", "Where the asymmetry is near 1, Vzz's sign and axis say little.", "The remaining notes are on the crystal's structure and ground state.", "In its magnetic order, a distortion shifts atoms by up to 0.02 Å, which is averaged out in the structure that is given.", "We don't give the energy above the hull, which is in doubt."]}, "run_times": {"this_property": ["Our DFT code, r²SCAN single point with electric field gradients (16 atoms, 288 k-points, spin-polarised): 14 min on 16 vCPUs (Intel Xeon).", "Our DFT code, r²SCAN single point with electric field gradients on a coarser k-mesh as a check (16 atoms, 128 k-points, spin-polarised): 6.8 min on 16 vCPUs (Intel Xeon).", "Together these used 5.4 vCPU-hours."]}}